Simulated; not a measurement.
{"formula": "TlCrS2", "space_group": "R3m", "property": "magnetocrystalline anisotropy and orbital moments", "method": {"name": "r²SCAN with spin–orbit coupling, in the projected form, by second variation", "program": "dft", "known_error": "On insulators with first-row d³ or high-spin d⁵ ions in our tests, it missed the measured anisotropy by up to 0.35 meV per magnetic atom. On eight of those in the DFT code, second variation missed by up to 0.13 meV, which was half of that crystal's measured value, and gave the wrong sign for one with a tiny anisotropy. r²SCAN has no unique form for spins that can tilt. On 60 random magnets with small cells, in the DFT code but with older PAW data and coarser k-meshes, the spin–orbit part in its multicollinear form, which we trust less, differed from the projected form's by a median of 21%, and had the other sign for 6. In the projected form, second variation came within 10% of self-consistent runs for 56 of the 58 of those that had both."}, "notes": ["These values belong to the calculated collinear order, which may well not be the real one, and another order would have others.", "With so heavy an element, second variation can be a third off a self-consistent result.", "The anisotropy is for 0 K, and includes the dipolar energy. We haven't tested the orbital moments against measurements.", "An element's sites are numbered as they come in the structure.", "The remaining notes are on the crystal's structure and ground state.", "r²SCAN can choose the wrong magnetic order, or give one to a crystal that really has none."], "caution": "Some of these results are doubtful; see the notes after them.", "structure": {"cell": {"a": 3.598, "c": 22.183}, "sites": [["Tl", "3a", 0, 0, 0], ["Cr", "3a", 0, 0, 0.167], ["S", "3a", 0, 0, 0.5575], ["S", "3a", 0, 0, 0.7757]], "relaxed_in": "r²SCAN", "starting_structure": "a measured one from the Crystallography Open Database"}, "values": {"anisotropy_constant_MJ_per_m3": 0.04, "anisotropy_energy_meV_per_magnetic_atom": 0.021, "easy_axis": "c", "direction_is_clear_of_the_known_error": false, "spin_magnetisation_T": 0.42, "orbital_moments_μB": {"spins along c": {"Cr": -0.019}, "spins along a": {"Cr": -0.02}}}, "measured": ["Measured on TlCrS2 (phase not stated): saturation moment per atom 0.497 μB (powder, 3 K)."], "ground_state": {"method": "r²SCAN", "program": "dft", "energy_above_hull_meV_per_atom": 10, "magnetic_order": "ferromagnetic", "kind_of_order_is_decided_in_this_method": false}, "notes_on_the_results": {"notes": ["Spin–orbit coupling is added to the collinear state by second variation. In r²SCAN the spin moments within atomic spheres are Cr 2.81, S1 −0.06, S2 −0.07 μB. Without spin–orbit coupling, and on a rough k-mesh, the gap is about 0.2 eV.", "The easy axis comes out as c. Spins at right angles to it, along a, cost 0.0209 meV per magnetic atom more, so K = 0.040 MJ/m³, to within about 0.048 from the k-points and their smearing. K is too near its error, so which direction is easier isn't settled.", "In meV per magnetic atom, the energy along a less that along c is made of +0.070 from spin–orbit coupling in second variation and −0.049 from the dipolar fields between the atoms (without a sample's shape). Half the change in each element's spin–orbit energy is Tl +0.189, Cr −0.015, S +0.001. That splits what two elements cause together equally between them, and would add up to the first part if second order were exact. Here the shares add up to +0.175, which is far from it, so they are at best a rough guide to which element causes the anisotropy.", "Orbital moments are means over a site's atoms, projected on orthogonalised (Löwdin) atomic orbitals, in second variation, and positive where parallel to the atom's spin.", "The anisotropy field 2|K|/M would be 0.240 T and the hardness 0.53, but no field, magnetic hardness or energy product is given as a value, since K's sign isn't settled.", "The dipolar part is summed over the spin density of the run without spin–orbit coupling. It leaves out each atom's field on itself, taking an atom to be all the points that lie nearest to it. With touching spheres as the atoms, it would be −0.047 meV per magnetic atom, in place of −0.049.", "In its projected form, r²SCAN sees the spin density only along the direction that is being tested, so a tilt of the spins away from that direction has no exchange field.", "By the DFT code's own check, second variation's spin–orbit part may be off even in sign, through terms of higher order in the coupling or too coarse a k-mesh.", "The finest k-mesh has 6,912 points, with a smearing of 0.05 eV. The directions are compared by their free energies at that smearing. Summing the second variation by tetrahedra, which have no smearing but converge more slowly with the k-mesh, would make the whole energy along a less that along c −0.0283 meV per magnetic atom, in place of +0.0209. The PAW data and the cutoff, of 528 eV, are the defaults of the DFT code.", "The remaining notes are on the crystal's structure and ground state.", "The magnetic order is undecided, since the lowest states are too close to rank with confidence.", "The gap depends on the order: in r²SCAN and on the same k-points, another state, with opposed spins and no net moment, has a gap that is 0.21 eV wider.", "Calculated moments can open a gap as narrow as this crystal's in one that is really a metal, as r²SCAN's do in TaSe₂, though a real gap may also be wider."]}, "run_times": {"this_property": ["r²SCAN single point (4 atoms, 256 k-points, spin-polarised): 23 s on 4 vCPUs (Intel Xeon).", "NumPy and SciPy, dipolar sum over the spin density: 2 s on 4 vCPUs (Intel Xeon).", "r²SCAN single point with force-theorem magnetic anisotropy, continued from the converged state, 2 runs (4 atoms, 256 k-points, spin-polarised): 3.6 min (2,048-point k-mesh for the non-self-consistent bands) and 4.9 min (6,912-point k-mesh for the non-self-consistent bands) on 4 vCPUs (Intel Xeon).", "Together these used 36 vCPU-minutes."]}}